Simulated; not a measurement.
{"formula": "Hf3ZrO8", "space_group": "I-42m", "property": "core-level binding energy in X-ray photoemission", "of": {"line": "Zr 3d5/2"}, "method": {"name": "HSE06 without the valence electrons' spin–orbit coupling, with a core electron taken out of one atom in a supercell of 96 atoms, and the valence electrons relaxed (ΔSCF)", "program": "dft", "known_error": "In our tests without moments, this calculation in HSE06 put 15 measured lines of elements past Ti too low by 0.4 to 2.8 eV, so only differences between one element's crystals should be set against measurements."}, "notes": ["The hole leaves the supercell charged. The DFT code adds 0.42 eV for its periodic images, with the electrons' permittivity of 4.5 to 5.0 that it gives in r²SCAN.", "Counted from the valence band's top, an energy tells as much of that top as of the atom's charge, and a spectrum that is counted from the Fermi level would lie higher.", "The energies are the calculation's own, with no measured line to set their scale. In the supercell, the DFT code's search for a lower state of the electrons was off. Satellites, vibrations and surfaces are left out.", "The remaining notes are on the crystal's structure and ground state.", "The gap in r²SCAN is typically 20 to 30% too narrow, by our tests."], "structure": {"cell": {"a": 5.067, "c": 10.419}, "sites": [["Hf", "2a", 0, 0, 0], ["Hf", "4d", 0, 0.5, 0.25], ["Zr", "2b", 0, 0, 0.5], ["O", "8i", 0.2487, 0.2487, 0.0985], ["O", "8i", 0.2498, 0.2498, 0.3478]], "relaxed_in": "r²SCAN", "starting_structure": "an ordered model of a disordered alloy, made by putting other elements into a structure from the Materials Project or the Crystallography Open Database and relaxing it with the learned potential PET-OMat"}, "values": {"binding_energy_from_the_valence_band_top_eV": 177.98, "counted_from": "the valence band's top"}, "ground_state": {"method": "r²SCAN", "program": "dft", "energy_above_hull_meV_per_atom": 43, "magnetic_order": "none"}, "repeats": [{"of": "a core-hole calculation", "report": ["It gave no result. It was stopped before it finished."]}], "notes_on_the_results": {"notes": ["The same calculation in plain r²SCAN gives 179.83 eV. Part of that difference is the core's own, and alike in all of the element's crystals."]}, "run_times": {"this_property": ["HSE06 single point (12 atoms, 72 k-points): 26 s on 16 vCPUs (AMD EPYC).", "r²SCAN DFPT permittivity and Born charges with their ground state (12 atoms, 75 k-points, further k-points of its own for the field's response): 18 s on 4 vCPUs (AMD EPYC).", "pydefect, image-charge correction: 2 s on 4 vCPUs (Intel Xeon).", "HSE06 ΔSCF core-level binding energy from a ground state and a spin-polarised core-hole run (96 atoms, 9 k-points): 30 min on 32 vCPUs (AMD EPYC).", "r²SCAN single point (12 atoms, 72 k-points): 10 s on 4 vCPUs (AMD EPYC).", "r²SCAN ΔSCF core-level binding energy from a ground state and a spin-polarised core-hole run (96 atoms, 9 k-points): 3.5 min on 16 vCPUs (AMD EPYC).", "Together these used 17 vCPU-hours."]}}